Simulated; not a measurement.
{"formula": "Cs5IBr4", "space_group": "Immm", "property": "relaxed structure and formation energy", "method": {"name": "r²SCAN+rVV10", "program": "dft"}, "notes": ["A learned potential took the relaxation's first steps, and DFT finished it. No distortion of lower symmetry was looked for, except any that an order of spins or orbitals brings, so the crystal may be unstable against one.", "The values with spin–orbit coupling rest on a further run, with no atom moved. All the others leave it out.", "The hull is built from a list of measured and predicted phases of these elements, in the same method. Most of those were relaxed by a learned potential and then loosely by DFT, which in a few left the potential's cell as it was.", "A label such as Cs1 counts that element's sites, in the structure's order.", "The formation energy is relative to bcc Cs, solid I₂ and solid Br₂.", "Our list of phases has no other structure of this formula, so none was compared.", "The gap of a halide in r²SCAN+rVV10 is typically 25 to 35% too narrow, by our tests.", "With spin–orbit coupling a gap in r²SCAN+rVV10 is usually too narrow, so it needn't be nearer the real one than the gap without."], "values": {"formation_energy_eV_per_atom": -1.961, "energy_above_hull_meV_per_atom": 47, "cohesive_energy_eV_per_atom": 3.09, "band_gap_eV": 4.41, "gap_is_direct": false, "least_direct_gap_eV": 4.44, "density_g_per_cm3": 3.77, "volume_Å3_per_atom": 48.96, "magnetic_order": "none", "formation_energy_with_spin_orbit_eV_per_atom": -1.957, "band_gap_with_spin_orbit_eV": 4.19, "least_direct_gap_with_spin_orbit_eV": 4.19, "dimensions_of_bonding": 3, "is_polar": false, "nearest_neighbours_Å": {"Cs–Br": 3.59, "Cs–I": 3.67}, "neighbours": {"Cs1": "4 Br at 3.66 Å and 2 I at 3.67 Å [CsBr₄I₂ octahedron]", "Cs2": "6 Br (4 at 3.61 and 2 at 3.67 Å) [CsBr₆ octahedron]", "Cs3": "4 Br (2 at 3.59 and 2 at 3.67 Å) and 2 I at 3.80 Å [CsBr₄I₂ octahedron, angles 86 to 92°]", "I": "6 Cs (2 at 3.67 and 4 at 3.80 Å)", "Br1": "6 Cs (2 at 3.61, 2 at 3.66 and 2 at 3.67 Å)", "Br2": "6 Cs (2 at 3.59, 2 at 3.61 and 2 at 3.67 Å)"}, "lowest_mixture_of_other_formulas": [{"formula": "CsBr", "space_group": "Pm-3m", "share_of_atoms": 0.8, "formation_energy_eV_per_atom": -2.06, "structure_is_from": "the Materials Project"}, {"formula": "CsI", "space_group": "Pm-3m", "share_of_atoms": 0.2, "formation_energy_eV_per_atom": -1.802, "structure_is_from": "the Materials Project"}], "energy_above_that_mixture_meV_per_atom": 47}, "structure": {"cell": {"a": 5.166, "b": 7.333, "c": 25.848}, "sites": [["Cs", "2a", 0, 0, 0], ["Cs", "4i", 0, 0, 0.1979], ["Cs", "4i", 0, 0, 0.3922], ["I", "2d", 0.5, 0, 0.5], ["Br", "4j", 0.5, 0, 0.1001], ["Br", "4j", 0.5, 0, 0.2956]], "relaxed_in": "r²SCAN+rVV10", "before_relaxation": {"source": "a calculated one from the Alexandria database", "space_group": "Immm", "cell": {"a": 5.246, "b": 7.473, "c": 26.536}, "sites": [["Cs", "2a", 0, 0, 0], ["Cs", "4i", 0, 0, 0.1989], ["Cs", "4i", 0, 0, 0.3905], ["I", "2d", 0.5, 0, 0.5], ["Br", "4j", 0.5, 0, 0.1], ["Br", "4j", 0.5, 0, 0.2965]]}}, "notes_on_the_results": {"notes": ["The relaxed crystal is itself among the listed phases, one from Alexandria.", "No moments survive from a start with parallel spins.", "The band gap is indirect, from the zone-boundary point k = (0.5, 0, 0.5) to Γ. The least direct gap lies at Γ. Here k is in the reciprocal axes of the conventional cell."], "on_the_method": {"known_error": "On compounds with a large volume per atom in our tests, it missed measured formation enthalpies by 0.06 eV per atom and volumes by 1.7% on average. Its competing phases and elements may have used any of our builds. Put on one zero, their energies agreed within 0.13 meV per atom in nine of ten, but about one magnetic run in fifty ended in another state."}}, "run_times": {"relaxation_and_ground_state": ["The learned potential PET-MAD, first guess at the structure, which DFT may not use (10 atoms): 10 s on 4 vCPUs (AMD EPYC).", "r²SCAN+rVV10 single point, 2 runs (10 atoms): 11 s (15 k-points) and 19 s (25 k-points, spin-polarised) on 4 vCPUs (Intel Xeon).", "r²SCAN+rVV10 relaxation (10 atoms, 25 k-points, 6 steps): 27 s on 4 vCPUs (Intel Xeon).", "r²SCAN+rVV10 relaxation (10 atoms, 80 k-points, 2 steps): 8 s on 16 vCPUs (Intel Xeon).", "r²SCAN+rVV10 single point with band energies (10 atoms, 25 k-points, bands at 37 k-points): 10 s on 16 vCPUs (Intel Xeon).", "r²SCAN+rVV10 single point with band energies (10 atoms, 25 k-points, bands at 12 k-points): 14 s on 4 vCPUs (Intel Xeon).", "r²SCAN+rVV10+SOC single point with band energies, 2 runs (10 atoms, 15 k-points): 12 s (bands at 9 k-points) and 13 s (with a search for the band edges over many further k-points) on 16 vCPUs (Intel Xeon).", "Together these used 17 vCPU-minutes."]}}